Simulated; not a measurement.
{"material": "amorphous SiO₂/largely crystalline HfO₂ with an oxide layer of 50% Ac and 50% Sn", "family": "dipole layers between amorphous silica and largely crystalline hafnia", "design": {"dopant": "Ac", "codopant": "Sn", "share": 50}, "added_cations_1e14_per_cm2": {"Ac": 3.63, "Sn": 3.63}, "method": "Learned potentials made this structure. NEP89 quenched the two films, and PET-MAD relaxed them, and then, with every mass set to 25 u, melted the middle of the stack at 5000 K, held it at 3200 K for 4.5 ps, cooled it to 1400 K in 9 ps and then to 100 K, and relaxed it. r²SCAN at 500 eV (PAW, Γ point, dipole correction) then relaxed it for up to 12 steps, towards 0.12 eV/Å. Atoms tagged 0 stayed where the potentials put them, and those tagged 2 moved as one body. The undoped stacks' and crystalline oxides' values were calculated beforehand in the DFT code, with the same PAW files. A threshold shift is the vacuum step of a blank, which is the same stack with a layer of HfO₂, less this stack's.", "check_against_measurements": "This method missed its check: for six elements, differences between mean shifts were 0.32 V off, where 0.25 was allowed and predicting no change gives 0.44. That supports a large change's direction, and not its size. The other quantities are unchecked. No measured shift was compared for Ac. No measured shift was compared for Sn.", "limits": "There is no silicon channel, gate metal or fixed charge, and the layer was put at the interface by hand. The potentials have no explicit long-range electrostatics. PET-MAD's energies favour large dipoles more than r²SCAN's do, so it probably exaggerates differences between layers. The slab's free faces can set its gap. The melt's height is fixed by an assumed volume for each oxide, which the added thickness mostly repeats.", "note": "This is one small glass. Its step scatters from glass to glass by 0.6 to 1.2 V, depending on the layer, so only the mean of many is a prediction. A state's shares are as the DFT code divides it among the atoms, and another division would give other shares.", "zero_of_the_shifts": "The blank only adds HfO₂ to HfO₂, which should shift nothing, yet its vacuum step lies 0.26 ± 0.05 V from that of the stack with no layer, for an unknown cause. So the zero of these shifts is unsure by about that much, and those from the blank were mostly more negative than the measured ones.", "threshold_shift_of_all_cells_V": {"mean": -0.503, "standard_error": 0.077, "cells": 111, "mean_from_the_stack_with_no_layer": -0.244}, "r2SCAN": {"vacuum_step_hafnia_less_silica_eV": -0.396, "slab_gap_eV": 2.024, "highest_filled_state_shares": {"O": 0.92, "Si": 0.0, "Hf": 0.04, "Ac": 0.04, "Sn": 0.0}, "lowest_empty_state_shares": {"O": 0.59, "Si": 0.04, "Hf": 0.02, "Ac": 0.01, "Sn": 0.33}, "threshold_shift_V": -0.602, "largest_force_left_eV_per_angstrom": 0.456, "dopants": {"Ac": {"effective_coordination_number": 5.57, "oxygen_bond_angstrom": 2.514, "share_of_its_oxygens_on_Si": 0.57, "share_of_its_oxygens_on_Hf": 0.57}, "Sn": {"effective_coordination_number": 4.77, "oxygen_bond_angstrom": 2.022, "share_of_its_oxygens_on_Si": 0.53, "share_of_its_oxygens_on_Hf": 0.41}}, "Si_O_Si_bridges": 38, "oxygens_on_one_Si": 20, "O_O_bonds": 0}, "structure_from_the_learned_potentials": {"cell_angstrom": [10.5, 10.5, 30.0], "elements": "O O Si Si Si Si O Si O O O Si O O O O O O O O Si Si Si Si O O O O O O O Si O O O O O O Si O Si O O O Si Si Si Si O O Si Si Si O O O Si O O O O O O Si Si Si O O O O O O Hf O O O Hf O Hf O O Hf Hf O Hf O O O O Hf O Hf Hf O O O O O O O O O O O O O O O O Hf O O Hf Hf O Hf O O O O Hf Hf Hf O Hf Hf Hf Hf O O O O O O Hf O O O O Hf Hf O O Hf O Ac Sn O O O O O O O O Ac O O Sn O Ac Sn Ac O O Sn", "tags": "0100001111100111010100100100001000100110110110111110111110110001001100001121112222212221222111221122212121111112122221121212122112112221121121211111111111111111111111", "positions_angstrom": [[1.488, 1.186, 7.151], [3.499, 1.026, 10.472], [5.208, 3.607, 6.495], [2.001, 6.512, 8.716], [0.108, 1.765, 7.846], [2.524, 10.424, 6.925], [3.586, 3.174, 11.881], [9.283, 1.481, 10.786], [3.683, 5.641, 12.695], [4.833, 0.959, 12.791], [5.907, 4.108, 12.602], [10.142, 4.735, 8.146], [2.964, 9.984, 8.444], [7.602, 8.414, 10.901], [5.472, 9.732, 10.138], [8.706, 2.976, 11.366], [0.076, 7.246, 5.352], [0.194, 5.954, 14.785], [6.92, 10.474, 6.364], [4.783, 8.711, 12.797], [5.449, 0.636, 6.698], [6.545, 5.991, 6.637], [5.064, 3.755, 16.539], [3.738, 6.014, 6.36], [5.057, 3.62, 8.112], [6.794, 3.843, 9.957], [7.717, 6.801, 5.881], [5.443, 2.107, 6.018], [2.614, 6.814, 5.528], [1.752, 9.341, 5.993], [2.069, 6.843, 10.323], [5.653, 4.68, 9.175], [9.348, 0.839, 7.336], [1.266, 7.563, 7.72], [6.689, 10.346, 14.126], [9.539, 5.99, 7.325], [3.376, 6.123, 7.945], [0.31, 5.368, 12.229], [8.182, 4.337, 10.576], [9.103, 8.836, 6.466], [0.911, 6.691, 11.477], [10.324, 1.675, 9.503], [10.342, 3.314, 7.365], [1.562, 7.584, 12.763], [9.225, 4.493, 19.49], [9.23, 7.217, 6.281], [4.531, 4.507, 11.906], [5.165, 10.072, 13.624], [4.645, 5.103, 10.36], [9.211, 4.494, 9.39], [3.475, 1.579, 12.026], [4.172, 0.146, 9.323], [10.254, 4.724, 13.708], [5.147, 2.986, 18.019], [8.059, 5.776, 11.327], [10.103, 7.442, 10.865], [8.597, 7.315, 11.532], [7.96, 9.428, 8.561], [2.255, 1.092, 12.916], [7.903, 0.601, 10.505], [6.523, 4.466, 6.069], [3.907, 4.44, 5.932], [3.986, 0.092, 6.178], [7.144, 9.698, 9.987], [1.427, 7.761, 6.103], [8.323, 10.082, 7.134], [3.451, 3.87, 16.363], [0.392, 3.261, 13.76], [5.176, 6.732, 6.17], [1.083, 5.178, 8.756], [6.45, 5.825, 8.288], [5.37, 0.556, 8.317], [7.308, 1.892, 20.616], [2.245, 5.772, 21.019], [7.524, 4.293, 22.826], [9.036, 10.338, 17.414], [4.011, 1.779, 20.557], [4.004, 0.525, 18.943], [7.525, 8.074, 24.205], [0.53, 6.827, 22.624], [4.025, 4.299, 22.836], [5.775, 5.41, 23.109], [4.023, 8.077, 24.211], [7.367, 0.644, 19.155], [5.775, 0.165, 23.118], [0.525, 4.298, 22.835], [9.274, 1.528, 24.598], [5.712, 0.442, 21.0], [2.274, 1.533, 24.605], [4.024, 2.829, 24.229], [5.775, 1.53, 24.595], [9.088, 9.808, 19.387], [2.318, 9.717, 19.066], [0.885, 0.882, 18.676], [2.275, 9.225, 24.642], [2.275, 3.977, 24.648], [7.855, 3.588, 19.654], [0.85, 9.65, 14.516], [9.271, 3.973, 24.647], [0.528, 9.552, 22.825], [4.017, 1.58, 22.642], [4.119, 5.544, 18.973], [2.273, 6.783, 24.589], [5.591, 3.02, 20.598], [7.523, 1.575, 22.64], [0.839, 6.429, 18.751], [3.576, 7.208, 15.405], [5.82, 5.68, 20.98], [9.191, 8.239, 20.788], [5.905, 4.582, 19.14], [1.226, 1.458, 15.731], [4.013, 6.828, 22.625], [5.794, 9.755, 19.181], [0.527, 8.075, 24.21], [5.777, 9.221, 24.637], [2.275, 0.171, 23.123], [7.525, 9.548, 22.819], [10.426, 3.487, 19.941], [7.502, 8.62, 18.94], [4.023, 9.552, 22.826], [0.333, 10.345, 16.47], [0.524, 2.828, 24.23], [7.763, 9.768, 15.843], [9.276, 6.778, 24.577], [0.751, 1.782, 20.453], [9.275, 5.409, 23.109], [2.274, 5.415, 23.114], [3.975, 6.85, 20.502], [2.177, 9.724, 17.05], [5.778, 3.975, 24.648], [4.244, 8.477, 18.315], [2.298, 0.424, 20.967], [5.773, 6.781, 24.576], [0.526, 1.58, 22.643], [7.525, 2.826, 24.226], [2.479, 2.896, 20.057], [9.326, 0.768, 20.874], [9.273, 9.218, 24.635], [5.619, 8.223, 20.572], [7.438, 7.168, 20.47], [9.276, 0.165, 23.118], [7.316, 6.018, 18.841], [7.523, 6.822, 22.622], [0.608, 7.252, 20.454], [9.203, 0.67, 14.972], [7.215, 2.558, 13.654], [10.467, 7.906, 14.197], [9.974, 0.854, 12.088], [8.826, 7.621, 13.116], [0.417, 8.968, 19.157], [5.603, 2.693, 15.427], [9.384, 8.386, 15.843], [6.044, 5.003, 16.811], [8.672, 4.547, 14.115], [9.523, 4.734, 17.925], [3.581, 1.251, 16.418], [4.24, 9.918, 14.974], [6.684, 7.932, 15.817], [0.452, 1.254, 13.798], [2.489, 8.249, 20.444], [1.913, 4.539, 18.248], [3.502, 7.381, 13.468], [8.24, 6.019, 16.373], [9.246, 5.648, 20.711], [6.001, 10.097, 17.036], [4.82, 8.432, 16.384]]}, "structure_after_r2SCAN": {"cell_angstrom": [10.5, 10.5, 30.0], "elements": "O O Si Si Si Si O Si O O O Si O O O O O O O O Si Si Si Si O O O O O O O Si O O O O O O Si O Si O O O Si Si Si Si O O Si Si Si O O O Si O O O O O O Si Si Si O O O O O O Hf O O O Hf O Hf O O Hf Hf O Hf O O O O Hf O Hf Hf O O O O O O O O O O O O O O O O Hf O O Hf Hf O Hf O O O O Hf Hf Hf O Hf Hf Hf Hf O O O O O O Hf O O O O Hf Hf O O Hf O Ac Sn O O O O O O O O Ac O O Sn O Ac Sn Ac O O Sn", "tags": "0100001111100111010100100100001000100110110110111110111110110001001100001121112222212221222111221122212121111112122221121212122112112221121121211111111111111111111111", "positions_angstrom": [[1.488, 1.186, 7.151], [3.424, 1.014, 10.442], [5.208, 3.607, 6.495], [2.001, 6.512, 8.716], [0.108, 1.765, 7.846], [2.524, 10.424, 6.925], [3.597, 3.247, 11.755], [9.323, 1.488, 10.741], [3.602, 5.707, 12.684], [4.816, 1.031, 12.671], [5.86, 4.252, 12.612], [10.142, 4.735, 8.146], [2.964, 9.984, 8.444], [7.594, 8.417, 10.867], [5.482, 9.788, 10.155], [8.745, 2.969, 11.336], [0.076, 7.246, 5.352], [0.29, 6.079, 14.628], [6.92, 10.474, 6.364], [4.75, 8.709, 12.531], [5.449, 0.636, 6.698], [6.545, 5.991, 6.637], [5.238, 3.85, 16.597], [3.738, 6.014, 6.36], [5.057, 3.62, 8.112], [6.791, 3.842, 9.966], [7.717, 6.801, 5.881], [5.443, 2.107, 6.018], [2.614, 6.814, 5.528], [1.752, 9.341, 5.993], [2.113, 6.911, 10.273], [5.653, 4.68, 9.175], [9.348, 0.839, 7.336], [1.266, 7.563, 7.72], [6.715, 10.319, 13.801], [9.539, 5.99, 7.325], [3.376, 6.123, 7.945], [0.387, 5.421, 12.101], [8.191, 4.334, 10.569], [9.103, 8.836, 6.466], [0.959, 6.77, 11.412], [10.344, 1.709, 9.463], [10.342, 3.314, 7.365], [1.606, 7.685, 12.662], [9.451, 5.276, 19.117], [9.23, 7.217, 6.281], [4.503, 4.612, 11.888], [5.204, 10.058, 13.35], [4.658, 5.185, 10.333], [9.187, 4.483, 9.356], [3.448, 1.665, 11.952], [4.172, 0.146, 9.323], [10.352, 4.816, 13.592], [5.254, 3.488, 18.216], [8.089, 5.796, 11.268], [10.126, 7.495, 10.802], [8.619, 7.332, 11.468], [7.96, 9.428, 8.561], [2.31, 1.306, 13.028], [7.941, 0.609, 10.485], [6.523, 4.466, 6.069], [3.907, 4.44, 5.932], [3.986, 0.092, 6.178], [7.157, 9.72, 9.987], [1.427, 7.761, 6.103], [8.323, 10.082, 7.134], [3.66, 4.001, 16.222], [0.578, 3.397, 13.716], [5.176, 6.732, 6.17], [1.083, 5.178, 8.756], [6.45, 5.825, 8.288], [5.37, 0.556, 8.317], [7.547, 2.669, 20.238], [2.474, 6.628, 20.65], [7.754, 5.176, 22.452], [9.206, 10.811, 16.951], [4.317, 2.635, 20.051], [4.198, 1.157, 18.561], [7.755, 8.957, 23.831], [0.76, 7.71, 22.25], [4.255, 5.182, 22.462], [6.005, 6.293, 22.735], [4.253, 8.96, 23.837], [7.614, 1.417, 18.735], [6.005, 1.048, 22.744], [0.755, 5.181, 22.461], [9.504, 2.411, 24.224], [5.948, 1.293, 20.591], [2.504, 2.416, 24.231], [4.254, 3.712, 23.855], [6.005, 2.413, 24.221], [9.34, 10.651, 19.011], [2.489, 10.567, 18.837], [0.922, 1.481, 18.582], [2.505, 10.108, 24.268], [2.505, 4.86, 24.274], [8.084, 4.383, 19.309], [0.891, 9.716, 14.35], [9.501, 4.856, 24.273], [0.758, 10.435, 22.451], [4.247, 2.463, 22.268], [4.314, 6.264, 18.659], [2.503, 7.666, 24.215], [5.886, 3.878, 20.498], [7.753, 2.458, 22.266], [1.165, 7.176, 18.381], [3.593, 7.413, 15.41], [6.014, 6.575, 20.625], [9.483, 9.097, 20.374], [6.084, 5.334, 18.952], [0.951, 1.48, 15.604], [4.243, 7.711, 22.251], [6.008, 10.52, 18.839], [0.757, 8.958, 23.836], [6.007, 10.104, 24.263], [2.505, 1.054, 22.749], [7.755, 10.431, 22.445], [10.663, 4.302, 19.578], [7.741, 9.407, 18.592], [4.253, 10.435, 22.451], [0.502, 10.164, 16.375], [0.755, 3.711, 23.856], [7.79, 10.044, 15.614], [9.506, 7.661, 24.203], [0.988, 2.63, 20.185], [9.505, 6.292, 22.735], [2.504, 6.298, 22.74], [4.178, 7.726, 20.072], [2.545, 10.215, 16.809], [6.008, 4.858, 24.274], [4.448, 8.959, 18.267], [2.576, 1.298, 20.634], [6.003, 7.664, 24.202], [0.756, 2.463, 22.269], [7.755, 3.709, 23.852], [2.685, 3.677, 19.666], [9.503, 1.607, 20.549], [9.504, 10.101, 24.261], [5.901, 9.088, 20.312], [7.672, 7.994, 20.067], [9.506, 1.048, 22.744], [7.462, 6.776, 18.472], [7.753, 7.705, 22.247], [0.818, 7.986, 20.05], [8.905, 0.943, 14.403], [7.232, 2.594, 13.606], [10.511, 7.996, 14.041], [10.19, 0.842, 11.903], [8.843, 7.652, 13.048], [0.559, 9.592, 18.429], [5.818, 2.727, 15.577], [9.431, 8.612, 15.657], [6.148, 5.185, 16.707], [8.77, 4.62, 13.901], [9.754, 5.506, 17.563], [3.371, 1.638, 15.455], [4.244, 9.922, 14.666], [6.635, 8.219, 15.675], [0.3, 1.394, 13.706], [2.568, 9.111, 20.18], [2.114, 5.233, 17.83], [3.545, 7.464, 13.46], [8.169, 6.274, 15.948], [9.479, 6.474, 20.294], [6.07, 10.508, 16.692], [4.806, 8.814, 16.309]]}, "run_times": ["melt and quench of 2 cells with the learned potential PET-MAD, 64 runs (166 atoms): 2,729 to 7,114 s each on 4 vCPUs (AMD EPYC, Intel Xeon).", "r²SCAN relaxation, 127 runs (166 atoms): 375 to 3,554 s each on 16 vCPUs (AMD EPYC, Intel Xeon).", "HSE06 single point, 3 runs (166 atoms): 745 to 1,917 s each on 16 vCPUs (AMD EPYC, Intel Xeon)."]}